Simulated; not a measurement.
{"formula": "La8RhAu5", "space_group": "I-4", "property": "orbital make-up of the electronic states", "method": {"name": "r²SCAN, with Löwdin's projections of the states", "program": "our DFT code", "known_error": "In our tests on 61 crystals, our DFT code and VASP agreed within 0.05 eV on a centre and 1 point on a share nine times in ten, but another choice of orbitals often changes a share by 10 to 60% of itself, and typically moves a centre by 0.1 eV, or by 0.3 for an early metal's d and 0.7 for a metal's p."}, "notes": ["Our DFT code projects the states on free atoms' orbitals, made orthogonal by Löwdin's method, and our own script averages over energy, so counts and shares are approximate.", "A shell's centre is the mean energy of the middle 80% of its filled states, over all its element's atoms, and its marks are the means around their 10% and 90% points. Its count includes its share of the bonds, so a formally empty shell has one too.", "Energies are from the Fermi level, and states are counted down to −12 eV, or −17 for La 5d. A shell may have gaps between its marks, so its centre is a mean and needn't be a level. Weight in a distant band can pull a mark far out, and the centre too.", "Densities of states are of both spins, and are converged to about 5%, except beside narrow peaks and in dips. Those at the Fermi level are averaged over about 0.1 eV, so beside a steep edge they take in its tail.", "The rest of the states lies in shells that aren't named, such as most elements' outer s, or in no orbital, as between the atoms. Most metals' empty p shells aren't projected on, so their neighbours' counts and shares take in part of that weight.", "The d shell of La is wide enough to take in part of the neighbours' states, so its weight in the filled states and at the Fermi level can be too high.", "The f shell of La is empty in the free atom, so its count is mixed in from other states, and its weight in the filled states and at the Fermi level depends much on the projection.", "These states are calculated without spin–orbit coupling, which would split Au 5d."], "values": {"filled_shells": {"La 5d": {"electrons_per_atom": 2.2, "centre_eV": -1.95, "lower_mark_eV": -5.1, "upper_mark_eV": -0.2}, "La 4f": {"electrons_per_atom": 0.2, "centre_eV": -1.98, "lower_mark_eV": -5.1, "upper_mark_eV": -0.1}, "Rh 4d": {"electrons_per_atom": 8.3, "centre_eV": -2.82, "lower_mark_eV": -3.2, "upper_mark_eV": -2.4}, "Au 5d": {"electrons_per_atom": 9.5, "centre_eV": -5.11, "lower_mark_eV": -5.4, "upper_mark_eV": -4.8}}, "states_at_the_fermi_level_per_eV_per_atom": 1.23, "mean_states_per_eV_per_atom_in_ranges_from_the_fermi_level": {"−1.5 to 0 eV": 0.72, "−0.3 to 0 eV": 1.0, "0 to 0.3 eV": 1.25, "0 to 1.5 eV": 1.33}, "shares_at_the_fermi_level_percent": {"La 5d": 72, "La 4f": 7, "Au 5d": 3, "Rh 4d": 1, "the rest": 17}, "states_at_the_fermi_level_per_eV_per_atom_of_its_element": {"La 5d": 1.54, "La 4f": 0.16, "Rh 4d": 0.24, "Au 5d": 0.087}}, "structure": {"cell": {"a": 9.202, "c": 9.573}, "sites": [["La", "8g", 0.0585, 0.1827, 0.3097], ["La", "8g", 0.0632, 0.2923, 0.9434], ["Rh", "2a", 0, 0, 0], ["Au", "2c", 0, 0.5, 0.25], ["Au", "8g", 0.1171, 0.2539, 0.6225]], "relaxed_in": "r²SCAN", "starting_structure": "a calculated one from the Alexandria database"}, "ground_state": {"method": "r²SCAN", "program": "our DFT code", "energy_above_hull_meV_per_atom": 56, "magnetic_order": "none"}, "notes_on_the_results": {"notes": ["Within 1.5 eV of the Fermi level the density of states, per eV and atom and averaged over about 0.1 eV, is highest (2.04) at the upper end of that range. Within 1.5 eV of the Fermi level it is lowest (0.29) at −0.65 eV."]}, "run_times": {"this_property": ["Our DFT code, r²SCAN single point with density of states (14 atoms, 6×6×6 k-mesh, 10×10×10 k-mesh for the density of states): 1.9 min on 16 vCPUs (AMD EPYC)."]}}